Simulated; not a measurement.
{"material": "amorphous SiO₂/largely crystalline HfO₂ with an oxide layer of 75% Pb and 25% Ta", "family": "dipole layers between amorphous silica and largely crystalline hafnia", "design": {"dopant": "Pb", "codopant": "Ta", "share": 25}, "added_cations_1e14_per_cm2": {"Pb": 5.44, "Ta": 1.81}, "method": "Learned potentials made this structure. NEP89 quenched the two films, and PET-MAD relaxed them, and then, with every mass set to 25 u, melted the middle of the stack at 5000 K, held it at 3200 K for 4.5 ps, cooled it to 1400 K in 9 ps and then to 100 K, and relaxed it. r²SCAN at 500 eV (PAW, Γ point, dipole correction) then relaxed it for up to 12 steps, towards 0.12 eV/Å. Atoms tagged 0 stayed where the potentials put them, and those tagged 2 moved as one body. The undoped stacks' and crystalline oxides' values were calculated beforehand in the DFT code, with the same PAW files. A threshold shift is the vacuum step of a blank, which is the same stack with a layer of HfO₂, less this stack's.", "check_against_measurements": "This method missed its check: for six elements, differences between mean shifts were 0.32 V off, where 0.25 was allowed and predicting no change gives 0.44. That supports a large change's direction, and not its size. The other quantities are unchecked. No measured shift was compared for Pb.", "limits": "There is no silicon channel, gate metal or fixed charge, and the layer was put at the interface by hand. The potentials have no explicit long-range electrostatics. PET-MAD's energies favour large dipoles more than r²SCAN's do, so it probably exaggerates differences between layers. The slab's free faces can set its gap. The melt's height is fixed by an assumed volume for each oxide, which the added thickness mostly repeats.", "note": "This is one small glass. Its step scatters from glass to glass by 0.6 to 1.2 V, depending on the layer, so only the mean of many is a prediction. A state's shares are as the DFT code divides it among the atoms, and another division would give other shares.", "zero_of_the_shifts": "The blank only adds HfO₂ to HfO₂, which should shift nothing, yet its vacuum step lies 0.26 ± 0.05 V from that of the stack with no layer, for an unknown cause. So the zero of these shifts is unsure by about that much, and those from the blank were mostly more negative than the measured ones.", "threshold_shift_of_all_cells_V": {"mean": -0.718, "standard_error": 0.073, "cells": 128, "mean_from_the_stack_with_no_layer": -0.453}, "r2SCAN": {"vacuum_step_hafnia_less_silica_eV": -1.654, "slab_gap_eV": 1.286, "highest_filled_state_shares": {"O": 0.94, "Si": 0.06, "Hf": 0.0, "Pb": 0.0, "Ta": 0.0}, "lowest_empty_state_shares": {"O": 0.37, "Si": 0.01, "Hf": 0.02, "Pb": 0.59, "Ta": 0.01}, "threshold_shift_V": 0.062, "largest_force_left_eV_per_angstrom": 0.224, "dopants": {"Pb": {"effective_coordination_number": 3.27, "oxygen_bond_angstrom": 2.339, "share_of_its_oxygens_on_Si": 0.18, "share_of_its_oxygens_on_Hf": 0.76}, "Ta": {"effective_coordination_number": 4.55, "oxygen_bond_angstrom": 1.911, "share_of_its_oxygens_on_Si": 0.1, "share_of_its_oxygens_on_Hf": 0.7}}, "Si_O_Si_bridges": 45, "oxygens_on_one_Si": 6, "O_O_bonds": 0}, "structure_from_the_learned_potentials": {"cell_angstrom": [10.5, 10.5, 30.0], "elements": "O O O Si O O Si O O Si Si Si O O Si Si O Si O Si O Si Si Si O O Si O Si O O O Si Si O O Si O O Si O O Si O O O O O O O O O O Si O Si Si O O Si O O O O O O O O Si O O O O O O O Hf Hf Hf Hf Hf Hf O Hf O Hf O O O O Hf O Hf O O O Hf O O Hf O O O O O O Hf Hf O O O O Hf Hf O O O O O O O O O O Hf O O O O O Hf Hf Hf Hf O Hf O Hf O O O O O Hf O O Pb O O Pb Pb Pb O O O Ta O Pb O Ta Pb O O", "tags": "1001000010000011101111011111001000101000010000101111001100011000011101012112222121111112122211222211221111112121212121112122212122112222121212211111111111111111111", "positions_angstrom": [[0.938, 0.201, 12.922], [1.394, 6.51, 7.696], [8.62, 4.161, 5.438], [0.169, 6.871, 11.389], [8.257, 10.079, 8.978], [5.277, 7.773, 5.91], [3.845, 8.242, 6.478], [9.301, 0.424, 6.877], [5.22, 8.484, 10.326], [4.896, 7.31, 9.189], [1.675, 0.043, 9.064], [8.517, 4.153, 8.566], [9.757, 8.275, 7.61], [2.667, 0.768, 8.027], [8.04, 9.998, 10.591], [6.755, 1.998, 11.307], [5.543, 2.591, 12.298], [6.628, 7.547, 6.764], [3.242, 6.566, 13.413], [2.42, 0.04, 12.202], [4.028, 2.302, 10.233], [6.196, 7.91, 11.466], [4.367, 3.67, 6.481], [3.982, 8.016, 13.561], [9.413, 10.399, 11.397], [9.329, 6.148, 11.954], [7.921, 5.486, 11.455], [0.32, 8.261, 12.213], [2.022, 5.938, 6.313], [6.277, 7.185, 8.331], [7.655, 8.626, 11.341], [3.202, 4.806, 6.347], [3.911, 0.792, 7.016], [8.727, 9.536, 7.528], [6.514, 2.646, 9.841], [3.847, 7.892, 8.082], [10.149, 9.667, 12.682], [3.892, 2.138, 6.058], [4.679, 3.568, 8.07], [0.535, 7.675, 8.416], [0.061, 2.708, 6.607], [8.0, 2.267, 12.293], [7.195, 4.681, 6.109], [7.486, 8.92, 6.696], [1.434, 8.998, 8.66], [0.747, 5.16, 5.596], [9.346, 9.557, 14.045], [3.81, 9.864, 6.236], [10.476, 7.131, 9.827], [6.767, 0.426, 10.998], [5.479, 8.019, 12.925], [3.166, 1.441, 12.55], [7.202, 4.192, 7.647], [10.064, 4.243, 6.258], [4.302, 6.038, 9.902], [2.339, 5.306, 12.861], [5.148, 2.332, 8.999], [7.341, 6.294, 6.048], [0.371, 0.977, 8.863], [3.944, 2.669, 11.812], [2.186, 10.491, 10.607], [2.702, 7.331, 5.724], [9.688, 4.899, 7.709], [8.979, 2.593, 8.683], [5.714, 4.137, 5.631], [1.435, 5.906, 11.64], [3.274, 4.061, 12.3], [8.345, 4.682, 10.1], [9.943, 1.676, 7.731], [9.994, 1.838, 20.637], [5.21, 1.019, 8.012], [3.146, 9.249, 12.871], [10.009, 0.822, 24.562], [4.185, 7.314, 18.095], [10.036, 10.444, 17.068], [1.26, 3.215, 22.546], [3.012, 4.632, 23.027], [1.26, 1.97, 24.133], [8.266, 7.214, 24.137], [10.07, 5.558, 19.006], [6.512, 4.634, 23.026], [8.228, 3.017, 20.367], [1.17, 9.44, 18.942], [8.3, 8.096, 20.364], [10.03, 9.564, 20.872], [2.817, 0.241, 19.178], [10.035, 6.992, 20.702], [8.271, 8.464, 22.554], [10.428, 5.082, 16.964], [1.261, 5.743, 22.746], [10.012, 9.879, 23.04], [1.263, 8.464, 22.553], [1.265, 2.928, 20.429], [3.15, 7.075, 20.615], [10.016, 8.511, 24.516], [3.011, 8.513, 24.51], [8.261, 1.968, 24.132], [3.009, 3.265, 24.502], [1.196, 1.507, 18.819], [7.152, 3.271, 14.056], [10.01, 3.264, 24.507], [4.76, 0.494, 22.743], [1.322, 6.775, 18.836], [7.426, 4.749, 12.806], [6.469, 9.631, 20.898], [8.38, 4.32, 18.882], [4.826, 8.293, 20.479], [3.016, 5.626, 19.206], [4.763, 5.747, 22.738], [10.149, 4.336, 20.785], [6.509, 3.264, 24.497], [4.608, 4.408, 18.773], [3.009, 9.881, 23.036], [6.608, 0.334, 19.114], [3.016, 6.07, 24.555], [1.505, 4.188, 18.838], [8.263, 0.491, 22.747], [8.272, 1.552, 18.791], [6.218, 9.471, 16.997], [3.245, 1.886, 20.264], [3.011, 0.824, 24.558], [5.897, 1.824, 14.969], [1.259, 0.492, 22.749], [4.758, 3.221, 22.543], [6.511, 9.882, 23.035], [8.705, 6.99, 18.617], [6.513, 6.071, 24.554], [2.904, 9.63, 20.875], [8.267, 3.215, 22.545], [8.264, 5.744, 22.743], [9.912, 0.346, 19.194], [4.874, 3.223, 20.422], [4.76, 1.97, 24.127], [4.764, 7.217, 24.133], [10.012, 6.069, 24.559], [10.013, 4.63, 23.031], [8.226, 9.577, 19.02], [1.263, 7.216, 24.138], [6.54, 4.317, 20.93], [6.514, 8.513, 24.507], [6.421, 7.162, 20.138], [4.762, 8.469, 22.551], [6.509, 0.824, 24.556], [1.211, 8.092, 20.491], [5.479, 1.707, 17.934], [4.703, 9.766, 19.018], [9.832, 5.533, 14.936], [6.67, 6.409, 11.138], [3.466, 3.187, 16.234], [8.276, 0.088, 15.718], [1.166, 3.088, 16.765], [0.935, 8.801, 16.776], [6.39, 1.834, 20.459], [3.039, 10.07, 17.13], [3.017, 4.403, 20.898], [4.498, 8.832, 16.998], [4.151, 8.295, 15.182], [6.76, 5.805, 18.184], [6.417, 4.169, 15.791], [5.226, 2.79, 16.424], [10.267, 2.699, 12.646], [9.09, 3.184, 14.548], [1.279, 4.698, 13.948]]}, "structure_after_r2SCAN": {"cell_angstrom": [10.5, 10.5, 30.0], "elements": "O O O Si O O Si O O Si Si Si O O Si Si O Si O Si O Si Si Si O O Si O Si O O O Si Si O O Si O O Si O O Si O O O O O O O O O O Si O Si Si O O Si O O O O O O O O Si O O O O O O O Hf Hf Hf Hf Hf Hf O Hf O Hf O O O O Hf O Hf O O O Hf O O Hf O O O O O O Hf Hf O O O O Hf Hf O O O O O O O O O O Hf O O O O O Hf Hf Hf Hf O Hf O Hf O O O O O Hf O O Pb O O Pb Pb Pb O O O Ta O Pb O Ta Pb O O", "tags": "1001000010000011101111011111001000101000010000101111001100011000011101012112222121111112122211222211221111112121212121112122212122112222121212211111111111111111111", "positions_angstrom": [[1.144, 0.035, 12.959], [1.394, 6.51, 7.696], [8.62, 4.161, 5.438], [0.294, 6.781, 11.295], [8.257, 10.079, 8.978], [5.277, 7.773, 5.91], [3.845, 8.242, 6.478], [9.301, 0.424, 6.877], [5.392, 8.6, 10.183], [4.896, 7.31, 9.189], [1.675, 0.043, 9.064], [8.517, 4.153, 8.566], [9.757, 8.275, 7.61], [2.667, 0.768, 8.027], [8.202, 10.042, 10.6], [6.893, 2.094, 11.262], [5.666, 2.584, 12.282], [6.628, 7.547, 6.764], [3.366, 6.54, 13.255], [2.572, -0.007, 12.153], [4.069, 2.248, 10.237], [6.374, 7.931, 11.256], [4.367, 3.67, 6.481], [4.198, 7.93, 13.309], [9.644, 10.364, 11.324], [9.532, 5.939, 11.92], [8.02, 5.519, 11.359], [0.466, 8.136, 12.159], [2.022, 5.938, 6.313], [6.277, 7.185, 8.331], [7.798, 8.712, 11.392], [3.202, 4.806, 6.347], [3.911, 0.792, 7.016], [8.727, 9.536, 7.528], [6.531, 2.665, 9.794], [3.847, 7.892, 8.082], [10.337, 9.582, 12.6], [3.892, 2.138, 6.058], [4.679, 3.568, 8.07], [0.535, 7.675, 8.416], [0.061, 2.708, 6.607], [8.166, 2.52, 12.158], [7.195, 4.681, 6.109], [7.486, 8.92, 6.696], [1.434, 8.998, 8.66], [0.747, 5.16, 5.596], [9.491, 9.409, 13.93], [3.81, 9.864, 6.236], [10.425, 7.105, 9.788], [7.002, 0.519, 11.07], [5.681, 7.822, 12.712], [3.312, 1.382, 12.564], [7.202, 4.192, 7.647], [10.064, 4.243, 6.258], [4.355, 6.187, 10.108], [2.508, 5.312, 12.636], [5.148, 2.332, 8.999], [7.341, 6.294, 6.048], [0.371, 0.977, 8.863], [4.075, 2.608, 11.811], [2.227, 10.522, 10.583], [2.702, 7.331, 5.724], [9.688, 4.899, 7.709], [8.979, 2.593, 8.683], [5.714, 4.137, 5.631], [1.6, 5.85, 11.394], [3.384, 4.001, 12.222], [8.453, 4.579, 10.115], [9.943, 1.676, 7.731], [10.685, 2.107, 19.949], [5.21, 1.019, 8.012], [3.379, 9.184, 12.662], [10.729, 1.049, 23.895], [4.951, 7.517, 17.687], [10.707, 10.818, 16.447], [1.98, 3.442, 21.879], [3.732, 4.859, 22.36], [1.98, 2.197, 23.467], [8.985, 7.441, 23.47], [10.792, 5.844, 18.442], [7.232, 4.86, 22.36], [8.934, 3.296, 19.723], [1.899, 9.748, 18.276], [9.037, 8.386, 19.71], [10.732, 9.828, 20.19], [3.578, 0.568, 18.546], [10.769, 7.27, 20.074], [8.991, 8.691, 21.888], [11.092, 5.422, 16.418], [1.981, 5.97, 22.08], [10.732, 10.105, 22.373], [1.983, 8.691, 21.887], [1.971, 3.172, 19.777], [3.823, 7.283, 20.043], [10.736, 8.738, 23.849], [3.731, 8.74, 23.843], [8.981, 2.194, 23.465], [3.729, 3.492, 23.835], [1.939, 1.78, 18.185], [7.356, 3.477, 13.934], [10.73, 3.49, 23.84], [5.48, 0.721, 22.076], [2.058, 7.066, 18.195], [7.294, 4.978, 12.682], [7.188, 9.848, 20.263], [9.108, 4.615, 18.244], [5.519, 8.45, 19.824], [3.691, 5.886, 18.576], [5.483, 5.974, 22.072], [10.821, 4.593, 20.179], [7.229, 3.491, 23.831], [5.259, 4.56, 18.018], [3.729, 10.108, 22.369], [7.259, 0.615, 18.638], [3.736, 6.297, 23.888], [2.154, 4.487, 18.241], [8.983, 0.718, 22.081], [8.879, 1.849, 18.158], [6.867, 9.622, 16.225], [3.837, 2.108, 19.845], [3.731, 1.051, 23.891], [6.269, 2.123, 15.059], [1.979, 0.719, 22.082], [5.478, 3.447, 21.876], [7.23, 10.108, 22.368], [9.445, 7.304, 17.97], [7.233, 6.297, 23.887], [3.639, 9.858, 20.197], [8.987, 3.442, 21.879], [8.984, 5.97, 22.076], [10.612, 0.632, 18.525], [5.555, 3.35, 19.761], [5.479, 2.197, 23.461], [5.484, 7.444, 23.466], [10.732, 6.295, 23.892], [10.732, 4.857, 22.364], [8.888, 9.879, 18.354], [1.983, 7.442, 23.471], [7.188, 4.539, 20.211], [7.234, 8.739, 23.84], [7.186, 7.391, 19.588], [5.482, 8.696, 21.884], [7.228, 1.051, 23.889], [1.949, 8.388, 19.816], [5.652, 2.0, 17.869], [5.458, 9.943, 18.397], [9.974, 5.916, 14.668], [7.018, 6.552, 10.739], [3.803, 3.589, 15.76], [8.727, 0.411, 15.336], [1.54, 3.4, 16.028], [1.597, 9.193, 16.055], [7.16, 2.037, 20.014], [3.793, 10.356, 16.527], [3.791, 4.642, 20.22], [5.159, 9.028, 16.485], [4.456, 8.249, 14.895], [7.485, 6.12, 17.614], [6.667, 4.563, 15.546], [5.477, 3.284, 16.346], [10.45, 3.088, 12.407], [9.316, 3.593, 14.307], [1.369, 4.779, 13.702]]}, "run_times": ["melt and quench of 2 cells with the learned potential PET-MAD, 64 runs (163 atoms): 2,686 to 6,185 s each on 4 vCPUs (AMD EPYC).", "r²SCAN relaxation, 128 runs (163 atoms): 104 to 767 s each on 16 vCPUs (AMD EPYC, Intel Xeon).", "HSE06 single point, 4 runs (163 atoms): 394 to 766 s each on 16 vCPUs (AMD EPYC, Intel Xeon)."]}